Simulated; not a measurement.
{"step": "MoO2F2* + Zn* → MoO2F* + ZnF*", "face": "Mo(110)", "about": "Part of a network of reactions for the thermal atomic layer deposition of Mo on itself. The slab was cut from the crystal at rev-vdW-DF2's lattice (a = 3.149 Å), and is 6.7 Å thick, with its lowest 50% of atoms held. In rev-vdW-DF2's tests of this slab with Cl, CO and an adatom, a finer k-mesh than the energies' moved an energy of adsorption by up to 0.03 eV (1.5%), a wider cell (where the site was the same) by 0.02 eV (0.8%), and more held layers by 0.02 eV (0.9%), where the percentages are of those energies' mean size. ", "method": "Plane-wave PAW DFT in our DFT code. rev-vdW-DF2 made the structures and vibrations, from starts that learned potentials proposed, and r²SCAN+rVV10, optB88-vdW and RPBE are single points on those structures. optB88-vdW is close kin to rev-vdW-DF2, so their agreement shows little, and RPBE has no dispersion, so it binds large fragments too weakly. A star marks what is adsorbed. Each fragment is alone in its cell on a clean face, where a film that grows is crowded and rough. Energies are electronic, with no zero-point energy unless they say so. The slab is Mo64, with its lowest 32 atoms held, in a cell of 1.12 nm² by 25 Å, with a dipole correction. Its k-mesh is 2×2 shifted for structures and 3×3 for energies, which are extrapolated from a Gaussian smearing of 0.2 eV. Each energy had a search for lower electronic states. rev-vdW-DF2's also tested for a magnet, and the other methods have spin only where it found one. Wavenumbers are with the slab held still, so by the reduced mass the stretch of a bond to one of its atoms is too low, by up to about half where that atom is much the lighter. Reactants and products are each at their lowest found, and apart, from runs that aren't among those timed here. For a metal complex that any cycle doses, a whole silane, H2, O2, O3 and N2O, that is only among the forms in which it lands from the gas. Atoms count as bonded within 1.22 times the sum of their covalent radii plus 0.1 Å, and hollows of different stacking aren't told apart.", "search": "The learned potential PET-MAD began 18 scans and 40 guesses with the bonds half made, and refined the lowest, which it also tried at 24 other places. Another learned potential climbed from 32 copies of the lowest tops. DFT tried 3 of the lowest paths, and a lower one may exist. Moves between sites and conformers are taken to be faster than the step. One calculator jumped between all these structures, which is the likely cause of any warning on its trajectory's energy.", "known_errors": ["Against 15 barriers of small molecules on Ru, Rh, Ir and NiAl, derived from measurements (three are those of functionals that match molecular beams, one of them RPBE), the mean absolute error was 0.41 eV (46% of the mean size) in rev-vdW-DF2, 0.50 (55%) in r²SCAN+rVV10, 0.35 (39%) in optB88-vdW and 0.16 (18%) in RPBE. On average rev-vdW-DF2 put the 7 from the gas 0.56 eV (77%) too low, the 5 splittings on the surface 0.29 eV (31%) too low and the 3 recombinations 0.28 eV (22%) too high. In rev-vdW-DF2, 29 differences between them of over 0.2 eV (0.87 on average) were 58% off, and 86% had the right sign. So rev-vdW-DF2 missed our pass mark (0.2 eV and 25%, with differences under 50% off and 85% right in sign). RPBE met it. Trends between faces are barely tested. No measured case had a halogen, a precursor or a large ligand, or was on Mo or a silicide.", "In all 26 whole reactions that were checked against tabulated enthalpies (of metal halides, carbonyls and RuO₄), all four methods put the way from the gaseous precursor to the film too far uphill, by a mean 1.6 to 1.9 eV a molecule (47% to 57% of the mean size). Their spread doesn't show this error, and how it's shared among the steps is unknown.", "A random 162 steps were searched again on PET-MAD alone, about three times as hard and from another seed. In rev-vdW-DF2 its top was over 0.1 eV lower (about 14% of a typical barrier) in 24, and that much higher in 11. Only 10 of the lower ones were converged saddles that lead to the products, and those were at most 0.5 eV lower.", "As a test of the program alone, VASP made r²SCAN+rVV10 single points on the same structures for 1099 steps of smaller fragments without spin. Its barriers differed from our DFT code's by a mean 0.004 eV (0.6% of their mean size), and by at most 0.03."], "outcome": "The top is a saddle that was converged on DFT's forces, with a negative curvature along its mode. DFT relaxations from its two sides gave the structures before and after it. Those could stop at 0.05 eV/Å, so either may be a shelf and no true minimum. It's the highest point of a path of several stages, not all of which DFT followed.", "top_above_the_reactants_eV": {"r²SCAN+rVV10": 0.87, "optB88-vdW": 0.91, "RPBE": 0.66}, "reaction_energy_eV": {"rev-vdW-DF2": 0.06, "r²SCAN+rVV10": 0.02, "optB88-vdW": 0.04, "RPBE": 0.09, "range": "0.07 eV, of values near zero (0.04 eV without RPBE)", "signs": "too near zero to tell"}, "rates": {"about": "By transition-state theory, at kT/h over the highest in free energy of the top and the two sides, with no tunnelling, diffusion or count of equivalent paths. Where two fragments meet, a constant is per site, and is to be multiplied by both coverages. The adsorbate's atoms vibrate harmonically on a rigid slab, with imaginary modes and those under 50 cm⁻¹ raised to that, which understates the entropy of what is loosely bound.", "°C": [200, 300, 400], "forward": {"rev-vdW-DF2_zero_point_change_to_the_top_eV": -0.03, "rev-vdW-DF2_prefactor_over_the_top_at_300_°C_per_s": "4.1e+13", "log10_rate_constant_per_s": {"rev-vdW-DF2": [4.1, 5.8, 7.0], "r²SCAN+rVV10": [4.6, 6.2, 7.4], "optB88-vdW": [4.2, 5.9, 7.1], "RPBE": [6.9, 8.1, 9.0], "range": [2.8, 2.3, 2.0], "range_without_RPBE": [0.5, 0.4, 0.4]}}, "backward": {"rev-vdW-DF2_zero_point_change_to_the_top_eV": 0.0, "rev-vdW-DF2_prefactor_over_the_top_at_300_°C_per_s": "7.9e+12", "log10_rate_constant_per_s": {"rev-vdW-DF2": [3.7, 5.3, 6.4], "r²SCAN+rVV10": [3.8, 5.4, 6.5], "optB88-vdW": [3.7, 5.3, 6.4], "RPBE": [6.8, 7.9, 8.6], "range": [3.1, 2.6, 2.2], "range_without_RPBE": [0.1, 0.1, 0.1]}}}, "in_rev-vdW-DF2": {"apart": {"MoO2F2*": "Mo to 4 Mo; O to 3 Mo (×2)", "Zn*": "Zn to 4 Mo", "MoO2F*": "Mo to 4 Mo; O to 3 Mo (×2)", "ZnF*": "Zn to 3 Mo; F to 1 Mo"}, "along_the_path": {"before": {"eV_against_the_top_on_the_structures_mesh": -0.85, "parting_Mo1–F2_Å": 2.04, "forming_F2–Zn6_Å": 2.1, "bonded": "Mo to 4 Mo; O to 3 Mo; O to 2 Mo; Zn to 3 Mo"}, "top": {"eV_against_the_top_on_the_structures_mesh": 0.0, "parting_Mo1–F2_Å": 4.01, "forming_F2–Zn6_Å": 1.79, "bonded": "Mo to 4 Mo; O to 3 Mo; O to 2 Mo; Zn to 3 Mo"}, "after": {"eV_against_the_top_on_the_structures_mesh": -0.01, "parting_Mo1–F2_Å": 4.73, "forming_F2–Zn6_Å": 1.78, "bonded": "Mo to 4 Mo; O to 3 Mo; O to 2 Mo; Zn to 3 Mo"}}, "at_the_top": {"bonds_to_the_slab_Å": {"Mo1–Mo(s)": [2.4, 2.72, 3.09, 3.33], "O4–Mo(s)": [2.13, 2.15, 2.25], "O5–Mo(s)": [2.09, 2.15], "Zn6–Mo(s)": [2.69, 2.73, 2.87]}, "own_bonds_Å": {"Mo1–F3": 1.88, "Mo1–O4": 2.03, "Mo1–O5": 1.93, "F2–Zn6": 1.79}, "bader_charge_e": -1.67, "bader_charges_e": {"Mo1": 1.41, "F2": -0.7, "F3": -0.61, "O4": -1.11, "O5": -1.06, "Zn6": 0.41}, "work_function_eV": {"clean": 4.84, "with_it": 5.77}, "d_band_centre_of_the_bonded_atoms_when_clean_eV": -0.21, "largest_move_of_a_slab_atom_Å": 0.19, "wavenumbers_cm-1": "27i 33 48 58 75 78 102 139 150 201 236 267 365 394 453 539 586 640", "structure_Å": "Mo1 0.00 0.00 2.07; F2 -1.25 3.40 3.80; F3 -1.03 -0.61 3.52; O4 1.23 -1.49 1.44; O5 1.26 1.42 1.73; Zn6 -1.40 4.18 2.19; Mo(s) -0.18 -2.37 0.10; Mo(s) -1.23 0.13 0.02; Mo(s) 1.79 0.19 0.04; Mo(s) 0.62 2.65 0.16; Mo(s) 2.60 -2.43 0.08; Mo(s) -2.92 5.30 0.04; Mo(s) -2.03 2.70 -0.01; Mo(s) -0.20 5.25 0.03"}}, "run_times": ["a search for a fragment's poses with the learned potential PET-MAD (69 atoms): 888 s on 16 vCPUs (AMD EPYC).", "a search for a step's saddles with the learned potential PET-MAD (70 atoms): 1,416 s on 16 vCPUs (AMD EPYC).", "rev-vdW-DF2 search for a saddle and its ends in our DFT code, with the learned potential PET-MAD choosing the steps, 2 runs (70 atoms): 260 to 5,847 s each on 16 vCPUs (AMD EPYC, Intel Xeon).", "rev-vdW-DF2 relaxation of a slab in our DFT code (64 atoms): 29 s on 16 vCPUs (AMD EPYC).", "rev-vdW-DF2 single point on a slab in our DFT code, with a search for lower electronic states, 3 runs (64 to 70 atoms): 20 to 1,606 s each on 16 vCPUs (AMD EPYC, Intel Xeon).", "r²SCAN+rVV10 single point on a slab in our DFT code, with a search for lower electronic states, 2 runs (64 to 70 atoms): 166 to 174 s each on 16 vCPUs (AMD EPYC).", "optB88-vdW single point on a slab in our DFT code, with a search for lower electronic states, 2 runs (64 to 70 atoms): 41 to 43 s each on 16 vCPUs (AMD EPYC).", "RPBE single point on a slab in our DFT code, with a search for lower electronic states, 2 runs (64 to 70 atoms): 39 to 45 s each on 16 vCPUs (AMD EPYC).", "searches for saddles and their ends with a learned potential, and not DFT (70 atoms): 9 s on one shared H100.", "rev-vdW-DF2 force constants of an adsorbate by finite differences in our DFT code (70 atoms): 549 s on 16 vCPUs (AMD EPYC)."]}